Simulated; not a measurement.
{"formula": "Cu2AlBSe4", "space_group": "I-4", "property": "point defect", "of": {"defect": "V on Cu's site", "site": ["Cu", "2a", 0, 0, 0]}, "method": {"name": "DD-RSH-CAM supercell at one k-point, with the atoms held where r²SCAN left them after a search in PBEsol, and corrected for its size", "program": "VASP 6.6.1, with our DFT code for the band gap and the permittivities, and pydefect 0.10.1 for the correction", "known_error": "Only four levels of V to Ni in semiconductors were checked, which were 0.5 eV from measured ones on average and up to 1.2."}, "notes": ["Only the nearest neighbours are listed, so longer bonds may be left out.", "The remaining notes are on the crystal's structure and ground state.", "r²SCAN puts Cu's and Ag's filled d levels too high, so such a compound's gap is typically 0.6 to 1.1 eV too narrow, and can close."], "caution": "Some of these results are doubtful; see the notes after them.", "values": {"host_band_gap_eV": 3.09, "stable_charges": null, "transition_levels": [{"charges": "+4/+1", "above_valence_band_eV": null, "below_conduction_band_eV": null}, {"charges": "+1/0", "above_valence_band_eV": null, "below_conduction_band_eV": null}, {"charges": "0/-1", "above_valence_band_eV": null, "below_conduction_band_eV": null}, {"charges": "-1/-2", "above_valence_band_eV": null, "below_conduction_band_eV": null}]}, "structure": {"cell": {"a": 5.424, "c": 10.442}, "sites": [["Cu", "2a", 0, 0, 0], ["Cu", "2c", 0, 0.5, 0.25], ["Al", "2b", 0, 0, 0.5], ["B", "2d", 0, 0.5, 0.75], ["Se", "8g", 0.222, 0.2754, 0.8645]], "relaxed_in": "r²SCAN", "starting_structure": "a calculated one from the Open Quantum Materials Database"}, "ground_state": {"method": "r²SCAN", "program": "our DFT code", "energy_above_hull_meV_per_atom": 35, "magnetic_order": "none"}, "notes_on_the_results": {"notes": ["Charges from +4 to −4 were calculated, in a supercell of 48 atoms whose images lie 10.0 Å apart. There, at one mean-value k-point, away from Γ, VASP relaxed 47 defect structures with PBEsol, and then, with r²SCAN, the best at each charge that the defect held. A relaxation stops, often at its first step in the second functional, once it is predicted to gain under 4 meV more in the first or 8 meV in the second, and that gain is counted. One that runs out of steps may have up to 50 meV left. The size correction (after Kumagai and Oba) uses a static permittivity of 9.5. Of two sites it is on the one that is lowest at a charge of +4, by 0.04 eV in PBEsol. Its other charges were started only there, and on another site its levels may differ.", "VASP then ran DD-RSH-CAM on eight of the defect's structures and on the perfect cell, with the atoms held. Those are the states that were stable in r²SCAN or might become so, with any other spin that lay lowest in PBEsol but that neither of the two could hold, and the hybrid hasn't tested any other charge. The valence-band top is the perfect cell's highest level, moved by r²SCAN's step from its k-point to the true top, and the gap of 3.1 eV is DD-RSH-CAM's by our DFT code. DD-RSH-CAM's share of exact exchange falls from 100% at short range to 13% at long range, which is the inverse of the crystal's electronic permittivity, and is half way between at 0.4 Å. In our tests DD-RSH-CAM gives Cu₂O its measured gap, but makes those of CuCl, CuBr and CuI 0.5 to 0.8 eV too wide.", "As the Fermi level rises through the gap, the defect's charge seems to go from +4 to +1, then 0, then −1, then −2. (+4/+1) isn't settled: at a charge of +3, a further electron may well be held like the one before it, but this method can't show by how much. Whatever that state's energy, the charges +4 and +2 cross 0.82 eV above the valence-band top and 2.26 eV below the conduction-band bottom. The charge of +1 may not be stable at all, since the state at a charge of +3 may lie lower. (+1/0) isn't settled, and came out 2.28 eV above the valence-band top and 0.81 eV below the conduction-band bottom. (0/−1) isn't settled, and came out 2.34 eV above the valence-band top and 0.75 eV below the conduction-band bottom. (−1/−2) isn't settled, and came out 3.02 eV above the valence-band top and 0.07 eV below the conduction-band bottom.", "Counting from the valence-band top, the study from r²SCAN's energies, in HSE06's gap of 2.6 eV, has (+2/+1) at 0.33 eV; (+1/0) at 1.64 eV; (0/−1) at 1.79 eV; (−1/−2) at 2.33 eV. That puts (+2/+1) 2.30 eV, (+1/0) 1.00 eV, (0/−1) 0.84 eV and (−1/−2) 0.30 eV below HSE06's conduction-band bottom.", "At a charge of +4, with four unpaired electrons and 50% of the atoms' spin on one V, it has 4 Se at 2.43 Å, where Cu had 4 Se at 2.38 Å. At a charge of +1, with three unpaired electrons and 96% of the atoms' spin on one V, it has 4 Se at 2.48 to 2.53 Å, where Cu had 4 Se at 2.38 Å. At a charge of 0, with four unpaired electrons and 92% of the atoms' spin on one V, it has 4 Se at 2.46 to 2.54 Å, where Cu had 4 Se at 2.38 Å. At a charge of −1, with three unpaired electrons and 95% of the atoms' spin on one V, it has 4 Se at 2.50 to 2.61 Å, 1 Cu at 2.60 Å and 1 Al at 2.91 Å, where Cu had 4 Se at 2.38 Å, and lies 0.4 Å off the site, and one Cu atom has moved 1.0 Å towards the defect's site. At a charge of −2, with four unpaired electrons and 88% of the atoms' spin on one V, it has 4 Se at 2.49 to 2.68 Å, 1 Cu at 2.61 Å and 2 Al at 2.89 to 2.98 Å, where Cu had 4 Se at 2.38 Å, and lies 0.6 Å off the site, and one Cu atom has moved 0.8 Å towards the defect's site.", "Where V has a partly filled d or f shell, its levels are less sure, since its structures and spins come from semilocal functionals, and a hybrid too can misplace such a shell. That near the conduction-band bottom, and at so high a charge, (−1/−2) may not lie in the gap at all, given the error of the correction for the cell's size.", "These further numbers aren't settled. By DD-RSH-CAM's own states, at +4, +2, +1, 0, −1, −2, −3 and −4, (+4/+1) lies 0.48 eV above the valence-band top."]}, "run_times": {"this_property": ["Our DFT code, r²SCAN DFPT permittivity and Born charges with their ground state (8 atoms, 5×5×5 k-mesh, further k-points of its own for the field's response): 18 s on 16 vCPUs (AMD EPYC).", "Our DFT code, RPA@r²SCAN dielectric matrix at one q-point with its ground state (8 atoms, 4 k-points, 641 empty bands, 150 eV screening cutoff): 10 s on 16 vCPUs (AMD EPYC).", "Our DFT code, DD-RSH-CAM single point (8 atoms, 75 k-points): 41 s on 16 vCPUs (AMD EPYC).", "Our DFT code, DD-RSH-CAM's screened stand-in single point with band energies (8 atoms, 75 k-points, bands at 3 k-points): 64 s on 16 vCPUs (AMD EPYC).", "Our DFT code, r²SCAN single point (8 atoms, 75 k-points): 7 s on 4 vCPUs (AMD EPYC).", "Our DFT code, HSE06 single point with band energies (8 atoms, 75 k-points, bands at 3 k-points): 53 s on 16 vCPUs (AMD EPYC).", "Our DFT code, r²SCAN single point with band energies (8 atoms, 128 k-points, bands at 4 k-points): 8 s on 4 vCPUs (AMD EPYC).", "Our DFT code, r²SCAN DFPT Γ-point phonons, permittivity and Born charges with their ground state (8 atoms, 5×5×5 k-mesh, further k-points of its own for the field's response): 35 s on 16 vCPUs (AMD EPYC).", "pydefect, finite-size charge corrections, 60 runs: 1 to 3 s each on 4 vCPUs (AMD EPYC), summing to 2.1 min.", "Its runs, timed or not, include those on the perfect crystal, and the semilocal search for the defect's structures."]}}